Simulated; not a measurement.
{"formula": "Bi(HF)(BF4)2F", "space_group": "P2_1/m", "property": "spin–orbit splittings at the band edges", "method": {"name": "r²SCAN with spin–orbit coupling", "program": "dft", "known_error": "In our tests on 11 semiconductors with no atom heavier than tellurium, r²SCAN's split-off energies were typically 5% under the measured ones (in Carrier and Wei, arXiv:cond-mat/0403409), while its gaps are usually too narrow, and its spin splittings have had only one test against measurement (Sakano et al., arXiv:1205.3005)."}, "notes": ["The bands, and so the gap, were made self-consistent with spin–orbit coupling, with no atom moved.", "The crystal has an inversion, which with time reversal keeps every level twofold, so no band's spins are split.", "Coordinates of k are in the reciprocal axes of the conventional cell.", "The remaining notes are on the crystal's structure and ground state.", "Without spin–orbit coupling, the gap in r²SCAN+rVV10 of a compound of Pb, Bi or Po can be far wider than the real one, as it is in PbTe and Bi₂Te₃.", "With spin–orbit coupling a gap in r²SCAN+rVV10 is usually too narrow, so it needn't be nearer the real one than the gap without."], "structure": {"cell": {"a": 6.891, "b": 5.841, "c": 8.665, "beta": 111.12}, "sites": [["Bi", "2e", 0.2227, 0.25, 0.1532], ["B", "2e", 0.4234, 0.25, 0.8118], ["B", "2e", 0.751, 0.25, 0.5477], ["H", "2e", 0.929, 0.25, 0.3451], ["F", "2a", 0, 0, 0], ["F", "2e", 0.2652, 0.25, 0.8819], ["F", "2e", 0.3417, 0.25, 0.6447], ["F", "2e", 0.5785, 0.25, 0.4028], ["F", "2e", 0.9329, 0.25, 0.5097], ["F", "2e", 0.9212, 0.25, 0.23], ["F", "4f", 0.2469, 0.5546, 0.3573], ["F", "4f", 0.4497, 0.555, 0.1269]], "relaxed_in": "r²SCAN+rVV10", "starting_structure": "a guess, made by putting other elements into another crystal's structure, and relaxing or resizing it with learned potentials"}, "values": {"r²SCAN_gap_without_the_coupling_eV": 6.73, "r²SCAN_gap_with_the_coupling_eV": 4.97, "valence_top_at": "zone-boundary point k = (0.5, 0, −0.5)", "conduction_bottom_at": "zone-boundary point k = (0.5, 0, 0)", "valence_spin_splitting_meV": 0, "valence_spin_splitting_coefficient_α_eV_Å": 0, "conduction_spin_splitting_meV": 0, "conduction_spin_splitting_coefficient_α_eV_Å": 0}, "ground_state": {"method": "r²SCAN+rVV10", "program": "dft", "energy_above_hull_meV_per_atom": 0, "magnetic_order": "none"}, "notes_on_the_results": {"notes": ["Without the coupling, neither edge is a threefold level that lies clear of the other bands, so no split-off energy is given."]}, "run_times": {"this_property": ["r²SCAN single point (28 atoms, 36 k-points): 18 s on 4 vCPUs (Intel Xeon).", "r²SCAN single point (28 atoms, 144 k-points): 19 s on 16 vCPUs (Intel Xeon).", "r²SCAN single point with band energies, 2 runs (28 atoms, 36 k-points): 13 s (bands at 29 k-points) and 16 s (bands at 77 k-points) on 16 vCPUs (Intel Xeon).", "r²SCAN+SOC single point with band energies (28 atoms, 36 k-points, with a search for the band edges over many further k-points): 82 s on 16 vCPUs (Intel Xeon).", "Together these used 36 vCPU-minutes."]}}